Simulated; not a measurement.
{"formula": "Sc3RhS6", "space_group": "R-3", "property": "Bader charges", "method": {"name": "r²SCAN, with Bader's analysis of the density", "program": "our DFT code", "known_error": "In our tests on over 100 crystals, our DFT code's and VASP's mean charges of an element differed by 0.01 e in the median, and by about 0.3 e at most, in perchlorates, where our DFT code's match a calculation with all the electrons."}, "notes": ["A Bader charge is not an oxidation state: in a salt it's usually smaller, and in an alloy it also counts how the atoms share the space.", "Our own script averages the atoms' charges, and gives any maximum of the density on a bond between two like atoms of a non-metal or metalloid to those atoms."], "structure": {"cell": {"a": 6.384, "c": 16.825}, "sites": [["Sc", "3a", 0, 0, 0], ["Sc", "6c", 0, 0, 0.3183], ["Rh", "3b", 0, 0, 0.5], ["S", "18f", 0.0146, 0.3164, 0.582]], "relaxed_in": "r²SCAN", "starting_structure": "a calculated one from the Alexandria database"}, "values": {"mean_charges_e": {"Sc": 1.86, "Rh": 0.65, "S": -1.04}, "mean_basin_volumes_Å3": {"Sc": 10.0, "Rh": 14.0, "S": 25.6}}, "ground_state": {"method": "r²SCAN", "program": "our DFT code", "energy_above_hull_meV_per_atom": 94, "magnetic_order": "none"}, "notes_on_the_results": {"notes": ["The remaining notes are on the crystal's structure and ground state.", "At its size, the gap in r²SCAN is typically 20 to 40% too narrow, by our tests, and can be under half the real one."]}, "run_times": {"this_property": ["Our DFT code, r²SCAN single point with Bader charges (10 atoms, 6×6×6 k-mesh): 15 s on 4 vCPUs (AMD EPYC)."]}}